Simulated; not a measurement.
{"formula": "SbAsO3", "space_group": "P2_1/c", "property": "point defect", "of": {"defect": "interstitial O"}, "method": {"name": "r²SCAN+rVV10 supercell at one k-point, searched from several starting structures in PBEsol, corrected for its size, and set against HSE06's band edges", "program": "VASP 6.6.1, with our DFT code for the band edges and the permittivity, and pydefect 0.10.1 for the correction", "known_error": "This sort of defect wasn't checked systematically, but donors' levels deeper than 0.1 eV were 0.4 eV from measured ones on average, and anion vacancies' 0.6 eV; formation energies were 0.5 eV off for Schottky and Frenkel pairs, nearly all in halides, and a like calculation of neutral oxygen vacancies was 0.8 eV off."}, "notes": ["Charges from +2 to −2 were calculated, in a supercell of 80 atoms whose images lie 10.2 Å apart. There, at one mean-value k-point, away from Γ, VASP relaxed 18 defect structures with PBEsol, and then, with r²SCAN+rVV10, the best at each charge that the defect held. A relaxation stops, often at its first step in the second functional, once it is predicted to gain under 4 meV more in the first or 8 meV in the second, and that gain is counted. One that runs out of steps may have up to 50 meV left. The size correction (after Kumagai and Oba) uses a static permittivity of 7.3 to 11.3 by axis.", "The remaining notes are on the crystal's structure and ground state.", "The gap in r²SCAN+rVV10 is typically 20 to 30% too narrow, by our tests."], "caution": "Some of these results are doubtful; see the notes after them.", "structure": {"cell": {"a": 4.553, "b": 13, "c": 6.735, "beta": 127.26}, "sites": [["Sb", "4e", 0.1846, 0.1444, 0.1772], ["As", "4e", 0.2801, 0.094, 0.7442], ["O", "4e", 0.0162, 0.5935, 0.6658], ["O", "4e", 0.1369, 0.2102, 0.5687], ["O", "4e", 0.3452, 0.6396, 0.4526]], "relaxed_in": "r²SCAN+rVV10", "starting_structure": "a measured one from the Crystallography Open Database"}, "values": {"host_band_gap_eV": 4.5, "stable_charges": [2, 1, 0, -2], "transition_levels": [{"charges": "+2/+1", "above_valence_band_eV": 0.47, "below_conduction_band_eV": 4.03}, {"charges": "+1/0", "above_valence_band_eV": 0.56, "below_conduction_band_eV": 3.93}, {"charges": "0/-2", "above_valence_band_eV": 2.8, "below_conduction_band_eV": 1.69}], "formation_energy_with_fermi_level_at_valence_band_top_eV": {"+2": -0.04, "+1": 0.43, "0": 0.99, "-2": 6.6}, "formation_energy_with_fermi_level_in_mid_gap_eV": 0.99, "growth_for_these_energies": {"favours_the_defect": "most", "chemical_potentials_from_elements_at_0_K_eV": {"O": -2.02}, "in_equilibrium_with": ["solid As₂O₃ from the Materials Project", "solid SbO₂ from the Materials Project"]}, "opposite_growth": {"chemical_potentials_from_elements_at_0_K_eV": {"O": -2.22}, "in_equilibrium_with": ["elemental As", "solid Sb₂O₃ from the Materials Project"], "adds_to_formation_energy_eV": 0.2}, "unpaired_electrons": {"+2": 0, "+1": 1, "0": 0, "-2": 0}, "capture_of_a_carrier": {"charge_before": 1, "captures": "electron", "zero_phonon_line_eV": 3.94, "relaxation_energy_eV": 1.1, "mean_phonon_energy_meV": 63, "huang_rhys_factor": null, "classical_barrier_to_nonradiative_capture_eV": 1.81, "emission_peak_if_radiative_eV": 2.83, "emission_width_at_300_K_eV": 0.68}}, "ground_state": {"method": "r²SCAN+rVV10", "program": "our DFT code", "energy_above_hull_meV_per_atom": 0, "magnetic_order": "none"}, "notes_on_the_results": {"notes": ["Aligned by the mean electrostatic potential, HSE06's valence-band top lies 0.44 eV below r²SCAN+rVV10's, and its conduction-band bottom 0.31 eV above r²SCAN+rVV10's, whose gap is 3.76 eV with the supercell's settings. These values leave out spin–orbit coupling, which narrows the ground state's gap by 0.03 eV. Unless it is said below, a deep level stays put while those edges move, so its depth changes by that edge's shift.", "The level (0/−2) takes more than one electron at once (negative U), and there the charge −1 lies 0.75 eV higher with its hole self-trapped (and its self-interaction taken out).", "At a charge of −2, it has 1 As at 1.79 Å and 1 Sb at 2.20 Å, and one O atom has moved 1.1 Å away from it. At a charge of 0, it has 1 As at 1.64 Å. At a charge of +1, with one unpaired electron and 72% of the atoms' spin on one As and two O, it has 1 As at 1.68 Å. At a charge of +2, it has 1 As at 1.75 Å and 1 Sb at 2.00 Å, and one Sb atom has moved 0.8 Å off its site.", "From its element at 0 K, whatever else that would form, it costs 2.02 eV less.", "At a charge of +1 the defect can capture an electron from the conduction-band bottom, which frees 3.94 eV. The atoms then move, by 5.2 amu^½ Å in mass-weighted distance, and give 1.10 eV to phonons, so the emission peaks at 2.83 eV. Of that relaxation, 0.20 eV is the correction for the cell's size, mostly for the ions' polarisation beyond it. The motion and its forces are only those within the cell. By the forces that set off that motion, the phonons' mean energy is 63 meV, and so the Huang–Rhys factor is 17. That makes the band 0.62 eV wide at half its height in the cold, and 0.68 eV at 300 K. The two states' parabolas cross 1.8 eV up, which is the classical barrier to capture without light. Any error in HSE06's gap passes into these energies. Stiff modes rule the phonons' mean energy, and far softer ones the atoms' motion, so that Huang–Rhys factor can't be trusted. The electron is taken from its band's edge, though by this method it first traps itself in this crystal, by 0.26 eV, which would lower the zero-phonon line by as much. In our tests in GaN, this method's emission peaks were 0.15 to 0.9 eV too low.", "With the Fermi level at the valence-band top, the formation energy is 4.55 eV at a charge of −1. By these runs that charge is never stable.", "O₂ is taken as no richer than at 1000 K and 1 bar, and all else is at 0 K. With the Fermi level less than 0.02 eV above the valence-band top, or less than 1.20 eV below the conduction-band bottom, its energy is below zero, so it would form until it had pushed the Fermi level back.", "By this method, the last hole at a charge of +2 is bound hardly more deeply, if at all, than one that traps itself in the perfect crystal, which gains 0.41 eV with its self-interaction avoided. So it may belong or pass to the host, and that charge may not be stable. The charge +1 is stable by only 0.05 eV, which is within this method's error, so it may not be stable at all. Each charge's spin was chosen at a k-point that splits degenerate levels, and in PBEsol unless another came close there, so a higher one may be the true one. Only its likeliest places were calculated, so a lower one may have been missed. Only the nearest neighbours are listed, so longer bonds may be left out. HSE06 often makes so wide a gap too narrow, by a few tenths of an eV or, in the widest, by over 2 eV, so levels may lie further from one edge or both than is given, and one just inside the true gap may be missed. The edges' error also passes into the formation energies of charged states, and of those with a shallow or localised carrier."]}, "run_times": {"this_property": ["Our DFT code, r²SCAN single point (20 atoms, 30 k-points): 13 s on 4 vCPUs (AMD EPYC).", "Our DFT code, r²SCAN single point (20 atoms, 112 k-points): 9 s on 16 vCPUs (AMD EPYC).", "Our DFT code, r²SCAN single point with band energies, 2 runs (20 atoms, 30 k-points): 9 s (bands at 48 k-points) and 10 s (bands at 83 k-points) on 16 vCPUs (AMD EPYC).", "Our DFT code, r²SCAN single point with band energies, 2 runs (20 atoms): 17 s (30 k-points, bands at 20 k-points) and 18 s (72 k-points, bands at 4 k-points) on 4 vCPUs (AMD EPYC).", "Our DFT code, HSE06 single point with band energies (20 atoms, 16 k-points, bands at 3 k-points): 73 s on 16 vCPUs (AMD EPYC).", "Our DFT code, r²SCAN DFPT Γ-point phonons, permittivity and Born charges with their ground state (20 atoms, 30 k-points, further k-points of its own for the field's response): 62 s on 16 vCPUs (AMD EPYC).", "pydefect, finite-size charge corrections, 24 runs: 2 to 5 s each on 4 vCPUs, summing to 64 s.", "Its runs, timed or not, include those on the perfect crystal, and any on an element, but not those behind its hull of competing phases."]}}